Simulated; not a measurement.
{"formula": "Zn2SeS", "space_group": "R3m", "property": "point defect", "of": {"defect": "Se vacancy"}, "method": {"name": "HSE06 supercell at one k-point, with the atoms held where r²SCAN left them after a search in PBEsol, and corrected for its size", "program": "VASP 6.6.1, with our DFT code for the band gap and the permittivities, and pydefect 0.10.1 for the correction", "known_error": "Seven anion vacancies' levels were 0.5 eV from measured ones on average."}, "notes": ["Charges from +2 to −4 were calculated, in a supercell of 48 atoms whose images lie 10.3 Å apart. There, at one mean-value k-point, away from Γ, VASP relaxed 19 defect structures with PBEsol, and then, with r²SCAN, the best at each charge that the defect held. A relaxation stops, often at its first step in the second functional, once it is predicted to gain under 4 meV more in the first or 8 meV in the second, and that gain is counted. One that runs out of steps may have up to 50 meV left. The size correction (after Kumagai and Oba) uses a static permittivity of 9.0 to 9.1 by axis.", "Only the nearest neighbours are listed, so longer bonds may be left out.", "The remaining notes are on the crystal's structure and ground state.", "The gap in r²SCAN is typically 20 to 30% too narrow, by our tests."], "caution": "Some of these results are doubtful; see the notes after them.", "values": {"host_band_gap_eV": 2.61, "stable_charges": [2, 0, -2], "transition_levels": [{"charges": "+2/0", "above_valence_band_eV": 1.26, "below_conduction_band_eV": 1.36}, {"charges": "0/-2", "above_valence_band_eV": 2.56, "below_conduction_band_eV": 0.06}]}, "structure": {"cell": {"a": 3.908, "c": 19.163}, "sites": [["Zn", "3a", 0, 0, 0], ["Zn", "3a", 0, 0, 0.4926], ["Se", "3a", 0, 0, 0.6207], ["S", "3a", 0, 0, 0.1216]], "relaxed_in": "r²SCAN", "starting_structure": "a calculated one from the Materials Project"}, "ground_state": {"method": "r²SCAN", "program": "our DFT code", "energy_above_hull_meV_per_atom": 13, "magnetic_order": "none"}, "notes_on_the_results": {"notes": ["VASP then ran HSE06 on five of the defect's structures and on the perfect cell, with the atoms held. Those are the states that were stable in r²SCAN or might become so, and the hybrid hasn't tested any other charge. The valence-band top is the perfect cell's highest level, moved by r²SCAN's step from its k-point to the true top, and the gap of 2.6 eV is HSE06's by our DFT code.", "As the Fermi level rises through the gap, the defect's charge goes from +2 to 0, then −2. (+2/0) lies 1.26 eV above the valence-band top and 1.36 eV below the conduction-band bottom. It takes more than one electron at once (negative U), and there the charge +1 lies 0.48 eV higher. (0/−2) lies 2.56 eV above the valence-band top and 0.06 eV below the conduction-band bottom. It takes more than one electron at once (negative U), and there the charge −1 lies 0.17 eV higher.", "Counting from the valence-band top, the study from r²SCAN's energies, in the same gap, has (+2/0) at 1.21 eV; (0/−2) at 2.41 eV.", "At a charge of +2, its 4 nearest Zn (at first 2.42 to 2.45 Å away) move about 0.5 Å outwards. At a charge of 0, its 4 nearest Zn (at first 2.42 to 2.45 Å away) move by up to 0.5 Å outwards and 0.6 Å inwards. At a charge of −2, one Zn atom nearby moves 1.0 Å towards the site, and then has 1 Zn at 2.43 Å and 2 Se at 2.56 to 2.60 Å, while 3 other Zn atoms move 0.6 to 0.8 Å.", "That near the conduction-band bottom, and at so high a charge, (0/−2) may not lie in the gap at all, given the error of the correction for the cell's size.", "HSE06 often makes so wide a gap too narrow, by a few tenths of an eV or, in the widest, by over 2 eV, so levels may lie further from one edge or both than is given, and one just inside the true gap may be missed.", "Another form of this crystal is 3 meV per atom lower, so this one may be unstable to a distortion that this supercell can't hold."]}, "run_times": {"this_property": ["Our DFT code, r²SCAN single point (4 atoms, 108 k-points): 5 s on 4 vCPUs (AMD EPYC).", "Our DFT code, HSE06 single point (4 atoms, 108 k-points): 12 s on 16 vCPUs (AMD EPYC).", "Our DFT code, r²SCAN single point with band energies (4 atoms, 256 k-points, bands at 4 k-points): 6 s on 4 vCPUs (AMD EPYC).", "Our DFT code, r²SCAN DFPT Γ-point phonons, permittivity and Born charges with their ground state (4 atoms, 196 k-points, further k-points of its own for the field's response): 41 s on 4 vCPUs (AMD EPYC).", "pydefect, finite-size charge corrections, 26 runs: 2 to 3 s each on 4 vCPUs (AMD EPYC), summing to 56 s.", "Its runs, timed or not, include those on the perfect crystal, and the semilocal search for the defect's structures."]}}